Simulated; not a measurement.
{"formula": "CuAsO4", "space_group": "C2/m", "property": "point defect", "of": {"defect": "O vacancy", "site": ["O", "4i", 0.1514, 0, 0.586]}, "method": {"name": "r²SCAN+rVV10 supercell at one k-point, searched from several starting structures in PBEsol, corrected for its size, and set against HSE06's band edges", "program": "VASP 6.6.1, with our DFT code for the band edges and the permittivity, and pydefect 0.10.1 for the correction", "known_error": "Seven anion vacancies' levels were 0.6 eV from measured ones on average; formation energies were 0.5 eV off for Schottky and Frenkel pairs, nearly all in halides, and a like calculation of neutral oxygen vacancies was 0.8 eV off."}, "notes": ["The remaining notes are on the crystal's structure and ground state.", "In our tests on oxides and fluorides of Cu or Ag that is beyond divalent, the gap in r²SCAN+rVV10 was typically 45 to 65% narrower than HSE06's, which may itself be too wide."], "caution": "Some of these results are doubtful; see the notes after them.", "structure": {"cell": {"a": 9.242, "b": 2.711, "c": 5.917, "beta": 122.2}, "sites": [["Cu", "2a", 0, 0, 0], ["As", "2d", 0, 0.5, 0.5], ["O", "4i", 0.1514, 0, 0.586], ["O", "4i", 0.4394, 0, 0.1384]], "relaxed_in": "r²SCAN+rVV10", "starting_structure": "a calculated one from the Alexandria database"}, "values": {"host_band_gap_eV": 2.15, "stable_charges": [2, 1, 0], "further_charges_may_be_stable": true, "transition_levels": [{"charges": "+2/+1", "above_valence_band_eV": null, "below_conduction_band_eV": null}, {"charges": "+1/0", "above_valence_band_eV": null, "below_conduction_band_eV": null}], "formation_energy_with_fermi_level_at_valence_band_top_eV": {"+2": -0.68, "+1": null, "0": null}, "formation_energy_with_fermi_level_in_mid_gap_eV": null, "growth_for_these_energies": {"chemical_potentials_from_elements_at_0_K_eV": {"O": 0.0}, "in_equilibrium_with": ["the phases into which the crystal would decompose, in its place"]}, "unpaired_electrons": {"+2": 0, "+1": 1}}, "ground_state": {"method": "r²SCAN+rVV10", "program": "our DFT code", "energy_above_hull_meV_per_atom": 95, "magnetic_order": "none"}, "notes_on_the_results": {"notes": ["Charges from +2 to 0 were calculated, in a supercell of 72 atoms whose images lie 9.6 Å apart. There, at one mean-value k-point, away from Γ, VASP relaxed six defect structures with PBEsol, and then, with r²SCAN+rVV10, the best at each charge that the defect held. A relaxation stops, often at its first step in the second functional, once it is predicted to gain under 4 meV more in the first or 8 meV in the second, and that gain is counted. One that runs out of steps may have up to 50 meV left. The size correction (after Kumagai and Oba) uses a static permittivity of 4.5 to 18.0 by axis. Of two sites it is on the one that is lowest at a charge of +2, by 0.46 eV in PBEsol. Its other charges were started only there, and on another site its levels may differ.", "Aligned by the mean electrostatic potential, HSE06's valence-band top lies 0.98 eV below r²SCAN+rVV10's, and its conduction-band bottom 0.45 eV above r²SCAN+rVV10's, whose gap is 0.72 eV with the supercell's settings. Unless it is said below, a deep level stays put while those edges move, so its depth changes by that edge's shift.", "The level (+1/0) isn't given: a further electron may well be held like the one before it, but this method can't show how deeply. It isn't known whether the defect can turn negative. It isn't clear whether one of its orbitals shifts with a band edge from r²SCAN to HSE06, which leaves its level (+2/+1) unsettled.", "At a charge of +2, its 2 nearest As (at first 1.82 Å away) move about 0.25 Å outwards. At a charge of +1, with one unpaired electron and 33% of the atoms' spin on one Cu, its 2 nearest As (at first 1.82 Å away) move about 0.25 Å outwards.", "By these energies the crystal can't form from O₂ at 1000 K and 1 bar (−1.10 eV for O), so, of the growths that its competing phases allow, the one that needs the least of that gas is taken, whether or not it is the best. These energies put the crystal 90 meV per atom above its competing phases of other formulas, so it is taken as level with them, which narrows the chemical potentials' range or fixes them.", "At a charge of +2 the defect can capture an electron from the conduction-band bottom, which frees 1.14 eV. Its luminescence isn't settled, since its level (+2/+1) turns on whether one of its orbitals moves with a band edge, which is in doubt, so these numbers are only for information. The atoms then move, by 0.7 amu^½ Å in mass-weighted distance, and give 0.18 eV to phonons, so the emission peaks at 0.95 eV. Of that relaxation, 0.08 eV is the correction for the cell's size, mostly for the ions' polarisation beyond it. The motion and its forces are only those within the cell. By the forces that set off that motion, the phonons' mean energy is 56 meV, and so the Huang–Rhys factor is 3.2. That makes the band 0.24 eV wide at half its height in the cold, and 0.27 eV at 300 K. The two states' parabolas cross 1.2 eV up, which is the classical barrier to capture without light. Any error in HSE06's gap passes into these energies.", "These further numbers aren't settled. By r²SCAN+rVV10's own states, at +2, +1 and 0, (+1/0) lies 0.42 eV inside the conduction band. A carrier in a wide orbital is counted from its band edge there, and moves with it from r²SCAN to HSE06. The energy of so spread an electron depends on the cell. At its one k-point, the perfect crystal's lowest empty level lies 0.00 eV above the conduction-band bottom.", "These numbers aren't settled, and are only for information. With the Fermi level at the valence-band top, the formation energy came out at 0.34 eV at a charge of +1 and 2.27 eV or less at 0. A bound isn't a run's energy, but that of the next charge with a weakly bound carrier added. Counted from the valence-band top, the runs put the level (+2/+1) at 1.01 eV. In mid-gap the formation energy came out at 1.41 eV.", "With the Fermi level less than 0.34 eV above the valence-band top its energy is below zero, so it would form until it had pushed the Fermi level back. No growth is in equilibrium with so unstable a crystal. Its own atoms' chemical potentials are on average 0.09 eV higher than those that are used, and one element's may be many times that, which would shift the formation energies, but not the levels.", "The remaining notes are on the crystal's structure and ground state.", "Another structure of this formula, one built by analogy with a form of AuAsO₄, in space group C2/c, lies 16 meV per atom below the crystal."]}, "run_times": {"this_property": ["Our DFT code, r²SCAN single point, 2 runs (6 atoms): 6 s (144 k-points) and 8 s (675 k-points) on 4 vCPUs (AMD EPYC).", "Our DFT code, r²SCAN single point with band energies, 3 runs (6 atoms, 400 k-points): from 7 s (bands at 33 k-points) to 16 s (bands at 498 k-points) on 4 vCPUs (AMD EPYC), summing to 31 s.", "Our DFT code, HSE06 single point with band energies (6 atoms, 240 k-points, bands at 5 k-points): 69 s on 16 vCPUs (AMD EPYC).", "Our DFT code, r²SCAN single point with band energies (6 atoms, 288 k-points, bands at 4 k-points): 8 s on 4 vCPUs (AMD EPYC).", "Our DFT code, r²SCAN DFPT Γ-point phonons, permittivity and Born charges with their ground state (6 atoms, 400 k-points, further k-points of its own for the field's response): 18 s on 16 vCPUs (AMD EPYC).", "pydefect, finite-size charge corrections, 8 runs: 2 to 4 s each on 4 vCPUs (Intel Xeon), summing to 22 s.", "Its runs, timed or not, include those on the perfect crystal, and any on an element, but not those behind its hull of competing phases."]}}